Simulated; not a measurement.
{"formula": "Ba3Si4P6", "space_group": "P2_1/m", "property": "point defect", "of": {"defect": "Se on P's site", "site": ["P", "2e", 0.1036, 0.25, 0.413]}, "method": {"name": "DD-RSH-CAM supercell at one k-point, with the atoms held where r²SCAN left them after a search in PBEsol, and corrected for its size", "program": "VASP 6.6.1, with our DFT code for the band gap and the permittivities, and pydefect 0.10.1 for the correction", "known_error": "Seventeen donors' levels were 0.19 eV from measured ones on average, but the six deeper than 0.1 eV were 0.4 off and the worst 1.7."}, "notes": ["Only the nearest neighbours are listed, so longer bonds may be left out.", "A shallow level's depth isn't the hybrid's own, since the model takes its mass and permittivity from the study in r²SCAN."], "caution": "Some of these results are doubtful; see the notes after them.", "structure": {"cell": {"a": 7.548, "b": 7.334, "c": 11.597, "beta": 99.36}, "sites": [["Ba", "2e", 0.0016, 0.25, 0.0062], ["Ba", "2e", 0.4124, 0.25, 0.6481], ["Ba", "2e", 0.9083, 0.25, 0.6371], ["Si", "2e", 0.3228, 0.25, 0.2974], ["Si", "2e", 0.8261, 0.25, 0.2974], ["Si", "4f", 0.4773, 0.5785, 0.9097], ["P", "2e", 0.1036, 0.25, 0.413], ["P", "2e", 0.6031, 0.25, 0.4133], ["P", "4f", 0.2024, 0.5022, 0.8178], ["P", "4f", 0.2936, 0.0023, 0.1822]], "relaxed_in": "r²SCAN", "starting_structure": "a measured one from the Crystallography Open Database"}, "values": {"host_band_gap_eV": 1.13, "stable_charges": [1, 0], "transition_levels": [{"charges": "+1/0", "above_valence_band_eV": 1.13, "below_conduction_band_eV": 0.0, "kind": "shallow donor"}]}, "ground_state": {"method": "r²SCAN", "program": "our DFT code", "energy_above_hull_meV_per_atom": 0, "magnetic_order": "none"}, "notes_on_the_results": {"notes": ["Charges from +1 to −1 were calculated, in a supercell of 52 atoms whose images lie 10.5 Å apart. There, at one mean-value k-point, away from Γ, VASP relaxed eleven defect structures with PBEsol, and then, with r²SCAN, the best at each charge that the defect held. A relaxation stops, often at its first step in the second functional, once it is predicted to gain under 4 meV more in the first or 8 meV in the second, and that gain is counted. One that runs out of steps may have up to 50 meV left. The size correction (after Kumagai and Oba) uses a static permittivity of 15 to 92 by axis. Of three sites it is on the one that is lowest at a charge of +1, by 0.10 and 0.10 eV in PBEsol. Its other charges were started only there, and on another site its levels may differ. Of the four sites that P has, only three were calculated.", "VASP then ran DD-RSH-CAM on two of the defect's structures and on the perfect cell, with the atoms held. Those are the states that were stable in r²SCAN or might become so, and the hybrid hasn't tested any other charge. The valence-band top is the perfect cell's highest level, moved by r²SCAN's step from its k-point to the true top, and the gap of 1.1 eV is DD-RSH-CAM's by our DFT code. DD-RSH-CAM's share of exact exchange falls from 100% at short range to 12% at long range, which is the inverse of the crystal's electronic permittivity, and is half way between at 0.4 Å.", "As the Fermi level rises through the gap, the defect's charge goes from +1 to 0. (+1/0) is shallow: no deeper state of its electron was found, and a hydrogen-like model with a calculated band mass of 0.42 free-electron masses binds it by under 0.01 eV. No negative state was found to be stable in the gap.", "Counting from the valence-band top, the study from r²SCAN's energies, in HSE06's gap of 1.1 eV, has (+1/0) shallow, under 0.01 eV from the conduction-band bottom by a hydrogen-like model.", "At a charge of +1, it has 2 Si at 2.44 Å, where P had 2 Si at 2.29 Å.", "In DD-RSH-CAM some of the charge is in a band at a charge of 0, so that state is left out.", "At a charge of −1 the extra electrons spread widely from each of the search's usual starting structures that settled in PBEsol, whose conduction band lies too low. So three distorted starting structures were relaxed again at a k-point where that band lies 0.72 eV higher. None gave a settled structure with those electrons localised in the gap. A DX centre isn't ruled out.", "These further numbers aren't settled. A state at a charge of 0 isn't counted, since some of the charge is in a band. If it is counted, then by DD-RSH-CAM's own states, at +1 and 0, (+1/0) lies 0.14 eV below the conduction-band bottom. The energy of so spread an electron depends on the cell. At its one k-point, the perfect crystal's lowest empty level lies 0.18 eV above the conduction-band bottom, and the electron gains up to 0.20 eV by exchange with itself.", "The remaining notes are on the crystal's structure and ground state.", "At its size, the gap in r²SCAN is typically 20 to 40% too narrow, by our tests, and can be under half the real one."]}, "run_times": {"this_property": ["Our DFT code, r²SCAN DFPT permittivity and Born charges with their ground state (26 atoms, 60 k-points, further k-points of its own for the field's response): 4.0 min on 16 vCPUs (AMD EPYC).", "Our DFT code, RPA@r²SCAN dielectric matrix at one q-point with its ground state (26 atoms, 2 k-points, 2,642 empty bands, 100 eV screening cutoff): 2.6 min on 16 vCPUs (AMD EPYC).", "Our DFT code, DD-RSH-CAM single point (26 atoms, 24 k-points): 3.0 min on 32 vCPUs (Intel Xeon).", "Our DFT code, DD-RSH-CAM's screened stand-in single point with band energies (26 atoms, 24 k-points, bands at 1 k-point): 3.6 min on 32 vCPUs (Intel Xeon).", "Our DFT code, r²SCAN single point (26 atoms, 18 k-points): 10 s on 4 vCPUs (Intel Xeon 6975P-C).", "Our DFT code, HSE06 single point with band energies (26 atoms, 24 k-points, bands at 1 k-point): 2.7 min on 32 vCPUs (Intel Xeon).", "Our DFT code, r²SCAN single point with band energies (26 atoms, 32 k-points, bands at 4 k-points): 23 s on 4 vCPUs (Intel Xeon Platinum 8488C).", "Our DFT code, r²SCAN DFPT Γ-point phonons, permittivity and Born charges with their ground state (26 atoms, 60 k-points, further k-points of its own for the field's response): 5.7 min on 16 vCPUs (AMD EPYC).", "Our DFT code, r²SCAN DFPT Γ-point phonons with their ground state (26 atoms, 224 k-points): 13 s on one H100 GPU.", "pydefect, finite-size charge corrections, 11 runs: 2 to 3 s each on 4 vCPUs (AMD EPYC), summing to 27 s.", "Its runs, timed or not, include those on the perfect crystal, and the semilocal search for the defect's structures."]}}